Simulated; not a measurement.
{"formula": "BiSbTeO6", "space_group": "P-31c", "property": "Mössbauer parameters", "of": {"nucleus": "121Sb"}, "method": {"name": "r²SCAN", "program": "dft", "known_error": "In our tests its isomer shifts missed 16 measured ones by 0.5 mm/s on average, and its quadrupole couplings missed 83 measured ones of various elements, three of them Sb's, by 10% in the median."}, "notes": ["The parameters are for atoms at rest. Velocities are for the γ ray of 37.13 keV. The coupling is eQVzz, for the ground level's tabulated quadrupole moment Q of −543 mb (Stone, IAEA, INDC(NDS)-0833, 2021).", "The isomer shift is against InSb, from the density at the nucleus by a straight line that is fitted to the measured shifts of 16 sites. In our tests that line put InSb itself at +0.47 mm/s, and not at zero. How well it ranks similar crystals hasn't been tested.", "Spin–orbit coupling is left out, which can move the gradients at and beside Bi, Sb and Te. In our tests it moved some heavy elements' by next to nothing, and Bi's in Bi₂Se₃ by over half.", "The remaining notes are on the crystal's structure and ground state.", "The gap in r²SCAN is typically 20 to 30% too narrow, by our tests.", "With spin–orbit coupling a gap in r²SCAN is usually too narrow, so it needn't be nearer the real one than the gap without."], "structure": {"cell": {"a": 5.536, "c": 9.78}, "sites": [["Bi", "2b", 0, 0, 0], ["Sb", "2c", "1/3", "2/3", 0.25], ["Te", "2d", "2/3", "1/3", 0.25], ["O", "12i", 0.0256, 0.3723, 0.1377]], "relaxed_in": "r²SCAN", "starting_structure": "a calculated one from the Alexandria database"}, "values": {"sites": {"Sb": {"isomer_shift_mm_per_s": 7.69, "quadrupole_coupling_mm_per_s": -2.03, "Vzz_1e21_V_per_m2": 4.64, "asymmetry": 0, "Vzz_axis": "along c"}}}, "ground_state": {"method": "r²SCAN", "program": "dft", "energy_above_hull_meV_per_atom": 169, "magnetic_order": "none"}, "notes_on_the_results": {"notes": ["By Löwdin's projections, Sb's valence shell holds 1.02 s and 1.77 p electrons, of which the p orbital along the axis of Vzz holds 0.58 electrons, and the two across it 0.60 each on average. These counts move charge from anions to cations, so they compare only between sites with like neighbours, and to about 0.03 electron. In our tests an imbalance of under 0.2 electron followed the gradient poorly. In a few test crystals an s electron was worth about −19 mm/s of shift, and a p electron +1."]}, "run_times": {"this_property": ["r²SCAN single point with electric field gradients (18 atoms, 196 k-points): 16 s on 4 vCPUs (AMD EPYC).", "r²SCAN single point (18 atoms, 196 k-points): 23 s on 4 vCPUs (AMD EPYC).", "Together these used 2.6 vCPU-minutes."]}}